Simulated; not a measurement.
{"formula": "Cu2GaSnTe4", "space_group": "I-42m", "property": "Bader charges", "method": {"name": "r²SCAN+rVV10, with Bader's analysis of the density", "program": "our DFT code", "known_error": "In our tests on over 100 crystals, our DFT code's and VASP's mean charges of an element differed by 0.01 e in the median, and by about 0.3 e at most, in perchlorates, where our DFT code's match a calculation with all the electrons."}, "notes": ["A Bader charge is not an oxidation state: in a salt it's usually smaller, and in an alloy it also counts how the atoms share the space.", "Our own script averages the atoms' charges, and gives any maximum of the density on a bond between two like atoms of a non-metal or metalloid to those atoms.", "Electrons between the atoms, as in an electride, count as an atom's unless the density has a maximum there.", "The values leave out spin–orbit coupling."], "values": {"mean_charges_e": {"Cu": 0.22, "Ga": 0.65, "Sn": 0.69, "Te": -0.44}, "mean_basin_volumes_Å3": {"Cu": 17.2, "Ga": 18.5, "Sn": 29.4, "Te": 37.8}}, "structure": {"cell": {"a": 6.212, "c": 12.099}, "sites": [["Cu", "4d", 0, 0.5, 0.25], ["Ga", "2a", 0, 0, 0], ["Sn", "2b", 0, 0, 0.5], ["Te", "8i", 0.228, 0.228, 0.1409]], "relaxed_in": "r²SCAN+rVV10", "starting_structure": "a calculated one from the Alexandria database"}, "ground_state": {"method": "r²SCAN+rVV10", "program": "our DFT code", "energy_above_hull_meV_per_atom": 75, "magnetic_order": "none"}, "run_times": {"this_property": ["Our DFT code, r²SCAN+rVV10 single point with Bader charges (8 atoms, 392 k-points): 47 s on 4 vCPUs (AMD EPYC)."]}}